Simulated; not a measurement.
{"case": "S in place of Si at the interface of TiSi(111) on Si(001)", "method": "The results below are calculated by density functional theory, and not measured. Each follows the name of its functional. The learned potential PET-MAD relaxed 304 starting structures. From its lowest, undistorted sites, forms found in other regions and displacements of the best, r²SCAN in our DFT code (PAW, 500 eV, Gaussian smearing of 0.1 eV) relaxed 33 to 0.02 eV/Å on a shifted 3×2 k-mesh, and gave the listed sites' values on 6×4. The slab has a dipole correction. Its two ends are held, at the distance that PET-MAD's relaxation or else the clean cell gave, unless r²SCAN's stress across it was over 0.3 GPa and so reset that. HSE06, also in our DFT code, ran on the whole cell at r²SCAN's structures. Its value is its difference from r²SCAN on 3×2, added to r²SCAN's. Taking that on 2×1 instead moves the energies and shifts that are given by up to 0.04 eV. For 4 of HSE06's sites our DFT code warned that a state with a gap or unpaired electrons might lie lower, which wasn't pursued. Band edges are the bulk crystal's in the same functional, placed in the cell by the potential at its atoms. For the lower density, only each region's lowest site, and any undistorted rival of a distorted one, were relaxed again by r²SCAN in a wider cell, with spin where they had it and values on 2×3. The meshes leave a change of under about 0.03 eV between the densities unresolved. A site has spin only where a moment is given. Nothing has spin–orbit coupling.", "check_against_measurements": "This method failed its check against measurements: r²SCAN missed 14 segregation and partition energies at silicides and germanides by 0.46 eV (root mean square), against 0.28 eV for guessing zero, though nearly all of those rest on one study each and about half weren't at equilibrium. Its shifts at the lowest site missed 22 measured changes in the effective barrier, mostly at unknown densities of dopant, by 0.26 eV, against 0.29 eV for guessing no change, and had the right sign for only 11 of the 15 that were 0.1 eV or more. No measurement tested the segregation energy from the semiconductor's interior, which site is lowest, the barriers themselves, or any value in HSE06 or at the lower density.", "numerical_checks": "In 24 cases at contacts, r²SCAN single points in VASP came within 0.08 eV of our DFT code's for one segregation energy each and any shift, and a finer k-mesh moved those by up to 0.04 eV. A longer search found no lower site for that energy but for a form of Se in Si that only a dense sheet can take. A slab thinner by a fifth moved four dopants' energies at one contact by up to 0.07 eV from the semiconductor's interior and 0.13 eV from the metal's.", "limits": "This is one ordered interface at 0 K, with one dopant atom in each cell. It has no steps, dislocations, vacancies, clusters or second phases, which can dominate a real sample, and nothing tests whether so much of the dopant would dissolve.", "interface": "Calculated figures here are r²SCAN's, unless another method is named. TiSi (FeB type, space group Pnma, with a = 6.51, b = 3.63 and c = 4.99 Å before straining) is laid with its (111) face on Si(001), and its [1 0 −1] direction along the semiconductor's [1 0 0]. The semiconductor has r²SCAN's own lattice, and the contact is strained to fit it, by −0.3% along that direction and +1.3% across it, with a shear strain of 2.8%. This orientation was picked because it fits a small cell, and needn't be the one in which a real film grows. The Si ends in a plane of 6 Si, with 1 bond between those atoms. The next plane has 3 Si, and the one over it 4 Ti and 2 Si. The bonds from the semiconductor to the contact, up to 1.2 times the sum of the covalent radii, are 14 Si–Ti of 2.57 to 3.15 Å and 7 Si–Si of 2.34 to 2.54 Å. The slab has 29 Å of the semiconductor under 16 Å of the contact. The contact's far face is held on the strained crystal's sites, and is bare. Hydrogen closes every bond of the semiconductor's far face. The learned potential PET-MAD searched over where each crystal ends and how the two lie, with single atoms of Ti and Si added or removed, and r²SCAN relaxed 10 of its lowest structures. The lowest of those was taken. Short anneals with that potential then found no lower arrangement of the same atoms. The search may have missed a lower structure, and kept only abrupt ones, so any mixing or further reaction of the two crystals is left out. The structure wasn't compared with a measured one.", "definitions": "The segregation energy is that of the cell with S on the lowest site found at the interface, less that with it on the lowest found in one side's interior, both in place of Si. It is negative where the dopant prefers the interface, which reaches from about 3.9 Å under the boundary to 3.5 Å over it. The boundary is the height at which Si, below, meets TiSi. The energies in sites count from that lowest site at the interface. Every cell is neutral and has one dopant, so in an interior too the dopants form a sheet. Its carriers can pass to the other side, 1 to 2 nm away, so that reference isn't a bulk crystal's at a set Fermi level. The shift is the doped cell's barrier for electrons less the clean cell's, from the electrostatic potential at the deep atoms of each side, so that it includes any band bending in the first 1 to 2 nm. The barrier for holes changes by as much the other way. A barrier lies between the Fermi level and a band edge of bulk Si, and is negative where the Fermi level is in that band. S was also tried in place of Ti or as an interstitial, with DFT only where the potential put that near the lowest. Sites that replace different atoms are compared at the chemical potentials that the crystals Si and TiSi set.", "warnings": ["Some of these results are doubtful; see the notes after them."], "dopant_density_in_1e14_per_cm2": 1.12, "segregation_energy_eV": {"from the interior of Si": {"r2SCAN": null, "HSE06": null}, "from the interior of TiSi": {"r2SCAN": -1.12, "HSE06": -1.17}}, "electron_barrier_shift_eV": {"r2SCAN": -0.03, "HSE06": -0.05}, "lowest_site_at_the_interface": {"relaxed_in": "r2SCAN", "place": "the second atomic layer of TiSi", "sort": "in place of Si", "height_over_the_boundary_A": 1.5, "neighbours": "1 Si at 2.39 Å and 5 Ti at 2.42 to 2.80 Å", "replaces_atom": 165}, "partition_energy_eV": {"inside TiSi less inside Si": {"r2SCAN": null, "HSE06": null}}, "barriers_eV": {"r2SCAN": {"clean": {"for electrons": 0.38, "for holes": 0.4}, "doped": {"for electrons": 0.35, "for holes": 0.43}}, "HSE06": {"clean": {"for electrons": 0.52, "for holes": 0.63}, "doped": {"for electrons": 0.47, "for holes": 0.68}}}, "at_a_lower_density_in_r2SCAN": {"dopant_density_in_1e14_per_cm2": 0.56, "segregation_energy_eV": {"from the interior of Si": -2.53, "from the interior of TiSi": -1.14}, "electron_barrier_shift_eV": -0.02, "neighbours_at_the_interface": "1 Si at 2.38 Å and 5 Ti at 2.42 to 2.79 Å"}, "sites": [{"relaxed_in": "r2SCAN", "place": "the interior of Si", "sort": "in place of Si", "height_over_the_boundary_A": -13.8, "neighbours": "2 Si at 2.20 Å", "replaces_atom": 64, "an_atom_beside_it_bonds_to_one_beside_its_copy_in_the_next_cell": true, "largest_move_of_another_atom_A": 0.8, "counts_as_the_interface": false, "energy_eV": {"r2SCAN": 1.96, "HSE06": 1.89}, "raises_the_upper_ends_levels_against_the_lowers_by_eV": {"r2SCAN": -0.19}}, {"relaxed_in": "r2SCAN", "place": "the seventh atomic layer of Si", "sort": "in place of Si", "height_over_the_boundary_A": -8.6, "neighbours": "4 Si at 2.33 to 2.63 Å", "replaces_atom": 100, "counts_as_the_interface": false, "energy_eV": {"r2SCAN": 2.28}, "raises_the_upper_ends_levels_against_the_lowers_by_eV": {"r2SCAN": 0.38}}, {"relaxed_in": "r2SCAN", "place": "the third atomic layer of Si", "sort": "in place of Si", "height_over_the_boundary_A": -3.3, "neighbours": "3 Si at 2.31 to 2.33 Å", "replaces_atom": 118, "largest_move_of_another_atom_A": 1.3, "counts_as_the_interface": true, "energy_eV": {"r2SCAN": 1.21, "HSE06": 1.06}, "electron_barrier_shift_eV": {"r2SCAN": -0.34, "HSE06": -0.45}}, {"relaxed_in": "r2SCAN", "place": "the interface", "sort": "as an interstitial", "height_over_the_boundary_A": 0.1, "neighbours": "1 Si at 2.18 Å and 3 Ti at 2.45 to 2.49 Å", "largest_move_of_another_atom_A": 0.9, "counts_as_the_interface": true, "energy_eV": {"r2SCAN": 0.02}, "electron_barrier_shift_eV": {"r2SCAN": 0.0}}, {"relaxed_in": "r2SCAN", "place": "the first atomic layer of Si", "sort": "in place of Si", "height_over_the_boundary_A": 0.3, "neighbours": "1 Si at 2.30 Å and 3 Ti at 2.33 to 2.52 Å", "replaces_atom": 120, "moved_off_that_site_A": 0.7, "counts_as_the_interface": true, "energy_eV": {"r2SCAN": 0.61}, "electron_barrier_shift_eV": {"r2SCAN": 0.04}}, {"relaxed_in": "r2SCAN", "place": "the first atomic layer of TiSi", "sort": "in place of Si", "height_over_the_boundary_A": 0.4, "neighbours": "3 Ti at 2.33 to 2.53 Å and 2 Si at 2.40 to 2.51 Å", "replaces_atom": 145, "counts_as_the_interface": true, "energy_eV": {"r2SCAN": 0.18}, "electron_barrier_shift_eV": {"r2SCAN": -0.1}}, {"relaxed_in": "r2SCAN", "place": "the second atomic layer of TiSi", "sort": "in place of Si", "height_over_the_boundary_A": 1.3, "neighbours": "1 Si at 2.38 Å and 5 Ti at 2.51 to 2.75 Å", "replaces_atom": 151, "counts_as_the_interface": true, "energy_eV": {"r2SCAN": 0.44}, "electron_barrier_shift_eV": {"r2SCAN": -0.06}}, {"relaxed_in": "r2SCAN", "place": "the second atomic layer of TiSi", "sort": "in place of Si", "height_over_the_boundary_A": 1.5, "neighbours": "1 Si at 2.39 Å and 5 Ti at 2.42 to 2.80 Å", "replaces_atom": 165, "counts_as_the_interface": true, "energy_eV": {"r2SCAN": 0.0, "HSE06": 0.0}, "electron_barrier_shift_eV": {"r2SCAN": -0.03, "HSE06": -0.05}}, {"relaxed_in": "r2SCAN", "place": "the interior of TiSi", "sort": "in place of Si", "height_over_the_boundary_A": 8.4, "neighbours": "7 Ti at 2.41 to 3.01 Å and 2 Si at 2.63 to 2.64 Å", "replaces_atom": 181, "counts_as_the_interface": false, "energy_eV": {"r2SCAN": 1.12, "HSE06": 1.17}}, {"relaxed_in": "r2SCAN", "place": "the interior of TiSi", "sort": "in place of Si", "height_over_the_boundary_A": 8.5, "neighbours": "7 Ti at 2.42 to 2.99 Å and 2 Si at 2.56 to 2.64 Å", "replaces_atom": 225, "counts_as_the_interface": false, "energy_eV": {"r2SCAN": 1.15}}], "change_in_an_electrons_potential_energy": {"about": "In r²SCAN, with the dopant on that lowest site: the median over the other atoms in slices of 4 Å, against the deep atoms of Si.", "height_over_the_boundary_A": [-29, -26, -22, -18, -14, -10, -6, -2, 2, 6, 10, 14, 16], "eV": [0.0, 0.0, 0.0, 0.0, 0.0, 0.0, 0.0, 0.0, -0.02, 0.02, 0.03, 0.04, 0.04]}, "why_null": ["For r²SCAN's segregation energy from Si, HSE06's segregation energy from Si, r²SCAN's partition energy and HSE06's partition energy: a site's form may exist only in a dense sheet, and no wider cell bore it out."], "structures": {"about": "Cartesian positions in Å, both relaxed in r²SCAN. The doped one has the lowest site at the interface, and began from PET-MAD's relaxed structure. Atoms count from 1.", "cell": [[-7.6993, 0.0, 0.0], [-3.8496, -11.5489, 0.0], [0.0, 0.0, 59.9851]], "boundary_z": 36.85, "held_atoms": [1, 2, 9, 10, 17, 18, 25, 26, 33, 34, 41, 42, 49, 50, 51, 52, 53, 54, 55, 56, 57, 58, 59, 60, 201, 202, 203, 204, 205, 206, 208, 209, 235, 236, 237, 238, 239, 240, 242, 243], "clean": ["Si -3.858 -9.931 7.873", "Si -5.783 -1.884 9.159", "Si -9.633 -11.512 10.518", "Si -3.859 -3.852 11.878", "Si -3.859 -1.927 13.238", "Si -1.934 -5.774 14.599", "Si -1.934 -3.849 15.960", "Si -7.708 -7.699 17.322", "Si -3.858 -6.081 7.873", "Si -9.633 -9.583 9.159", "Si -9.633 -7.663 10.518", "Si -3.859 -0.001 11.878", "Si -7.708 -9.625 13.238", "Si -1.934 -1.924 14.599", "Si -5.784 -11.548 15.958", "Si -7.708 -3.849 17.321", "Si -7.708 -9.932 7.874", "Si -1.934 -1.884 9.160", "Si -5.783 -11.512 10.518", "Si -7.708 -3.851 11.878", "Si -7.708 -1.927 13.238", "Si -5.784 -5.774 14.599", "Si -5.784 -3.849 15.959", "Si -3.859 -7.699 17.322", "Si -7.708 -6.081 7.873", "Si -5.783 -9.584 9.159", "Si -5.783 -7.663 10.518", "Si -0.009 -0.001 11.878", "Si -3.859 -9.625 13.238", "Si -5.783 -1.924 14.598", "Si -9.633 -11.548 15.958", "Si -3.859 -3.849 17.321", "Si -7.708 -2.232 7.874", "Si -5.783 -5.734 9.159", "Si -5.783 -3.814 10.518", "Si -3.859 -7.701 11.877", "Si -3.859 -5.776 13.238", "Si -9.633 -9.622 14.599", "Si -9.633 -7.698 15.961", "Si -7.709 -11.548 17.319", "Si -3.858 -2.232 7.874", "Si -1.933 -5.734 9.159", "Si -1.934 -3.813 10.518", "Si -7.708 -7.701 11.877", "Si -7.708 -5.776 13.238", "Si -5.784 -9.622 14.599", "Si -5.784 -7.698 15.960", "Si -3.859 -11.548 17.318", "H -3.858 -11.405 7.670", "H -3.859 -9.365 6.500", "H -3.858 -5.515 6.500", "H -3.858 -7.554 7.671", "H -7.708 -9.365 6.501", "H -7.708 -11.405 7.671", "H -7.708 -7.554 7.670", "H -7.708 -5.514 6.500", "H -7.708 -3.705 7.672", "H -7.708 -1.666 6.501", "H -3.858 -1.666 6.501", "H -3.858 -3.705 7.672", "Si -7.708 -5.774 18.683", "Si -5.784 -9.627 20.043", "Si -5.783 -7.702 21.402", "Si -0.009 -0.003 22.768", "Si -3.858 -9.627 24.128", "Si -5.785 -1.927 25.503", "Si -5.781 -0.001 26.867", "Si -3.852 -3.879 28.206", "Si -7.708 -1.923 18.679", "Si -5.783 -5.774 20.045", "Si -5.784 -3.845 21.402", "Si -3.859 -7.702 22.764", "Si -3.860 -5.769 24.112", "Si -9.632 -9.630 25.491", "Si -9.638 -7.693 26.830", "Si -7.702 -11.546 28.231", "Si -3.859 -5.773 18.683", "Si -9.634 -9.626 20.043", "Si -9.633 -7.701 21.402", "Si -3.860 -0.003 22.767", "Si -7.709 -9.627 24.127", "Si -1.935 -1.923 25.498", "Si -5.781 -11.544 26.862", "Si -7.721 -3.861 28.213", "Si -3.859 -1.923 18.679", "Si -1.934 -5.773 20.044", "Si -1.934 -3.844 21.401", "Si -7.708 -7.703 22.762", "Si -7.708 -5.773 24.112", "Si -5.784 -9.626 25.488", "Si -5.784 -7.685 26.825", "Si -3.857 -11.543 28.232", "Si -7.709 -9.625 18.682", "Si -1.934 -1.922 20.039", "Si -1.934 -0.002 21.406", "Si -7.709 -3.843 22.763", "Si -7.708 -1.925 24.136", "Si -5.784 -5.766 25.470", "Si -5.787 -3.861 26.856", "Si -3.865 -7.692 28.187", "Si -3.859 -9.625 18.681", "Si -5.784 -1.923 20.040", "Si -5.785 -0.001 21.405", "Si -3.859 -3.842 22.761", "Si -3.861 -1.923 24.135", "Si -1.934 -5.775 25.467", "Si -1.935 -3.863 26.839", "Si -7.708 -7.675 28.177", "Si -3.834 -1.960 29.558", "Si -1.946 -5.809 30.969", "Si -1.917 -3.900 32.336", "Si -7.688 -7.703 33.789", "Si -7.536 -5.810 35.227", "Si -4.627 -9.305 37.504", "Si -7.704 -9.576 29.544", "Si -1.930 -1.958 30.955", "Si -5.820 -11.521 32.233", "Si -7.665 -3.937 33.686", "Si -7.725 -1.875 34.763", "Si -5.546 -5.709 36.749", "Si -7.713 -1.939 29.573", "Si -5.799 -5.791 30.933", "Si -5.770 -3.879 32.291", "Si -3.909 -7.658 33.743", "Si -3.757 -5.735 35.166", "Si -9.731 -9.607 36.410", "Si -3.865 -9.591 29.568", "Si -5.763 -1.968 30.894", "Si -9.607 -11.525 32.125", "Si -3.862 -3.886 33.678", "Si -3.902 -1.893 34.922", "Si -1.785 -5.181 36.422", "Si -3.862 -5.800 29.585", "Si -9.621 -9.547 30.902", "Si -9.637 -7.700 32.403", "Si -7.779 -11.535 33.571", "Si -7.758 -9.695 35.081", "Si -1.911 -1.661 36.153", "Si -7.728 -5.784 29.582", "Si -5.798 -9.578 30.922", "Si -5.808 -7.680 32.344", "Si -11.512 -11.526 33.430", "Si -3.900 -9.708 34.920", "Si -5.879 -1.820 36.225", "Si -10.914 -11.506 37.156", "Ti -4.500 -7.218 38.788", "Ti -10.299 -9.972 39.094", "Ti -1.637 -0.213 38.438", "Ti -7.243 -9.142 38.001", "Si -5.168 -9.632 39.776", "Si -9.566 -7.716 37.968", "Si -8.085 -11.374 38.860", "Ti -6.217 -5.627 41.394", "Ti -4.461 -8.285 41.789", "Ti -7.342 -10.124 41.067", "Ti -9.154 -7.418 40.612", "Si -3.677 -6.067 40.881", "Si -6.653 -7.752 40.055", "Si -9.891 -9.631 41.631", "Ti -6.252 -1.584 38.875", "Ti -4.589 -4.208 39.148", "Ti -7.573 -6.041 38.372", "Ti -1.547 -3.304 38.162", "Si -7.106 -3.908 39.760", "Si -3.768 -2.017 38.203", "Si -6.699 -3.687 37.422", "Si -2.442 -5.573 38.844", "Ti -4.274 -11.388 41.417", "Ti -6.360 -2.520 41.804", "Ti -1.608 -4.359 41.050", "Ti -3.332 -1.653 40.736", "Si -5.553 -0.270 40.892", "Si -0.796 -1.966 40.119", "Si -4.127 -3.877 41.646", "Si -5.817 -10.706 36.060", "Si -7.009 -7.982 42.409", "Ti -8.041 -3.951 44.092", "Ti -6.277 -6.632 44.466", "Ti -9.178 -8.443 43.778", "Ti -3.259 -5.760 43.397", "Si -8.807 -6.306 45.092", "Si -5.502 -4.405 43.543", "Si -8.435 -6.089 42.733", "Si -4.030 -7.981 44.320", "Ti -2.165 -2.271 46.767", "Ti -8.088 -4.965 47.145", "Ti -3.293 -6.780 46.456", "Ti -5.072 -4.099 46.066", "Si -2.927 -4.641 47.770", "Si -7.316 -2.735 46.230", "Si -2.535 -4.412 45.436", "Si -5.842 -6.319 47.005", "Ti -3.985 -0.604 49.421", "Ti -2.210 -3.310 49.804", "Ti -5.107 -5.107 49.157", "Ti -6.876 -2.434 48.763", "Si -4.719 -2.963 50.497", "Si -1.430 -1.076 48.913", "Si -4.356 -2.752 48.125", "Si -7.660 -4.658 49.681", "Ti -9.635 -10.484 52.133", "Ti -4.007 -1.614 52.528", "Ti -6.910 -3.435 51.829", "Ti -0.989 -0.756 51.433", "Si -6.541 -1.296 53.156", "Si -7.087 -10.945 51.591", "Si -6.147 -1.068 50.814", "Si -1.759 -2.974 52.371", "Si -4.125 -10.956 53.485", "Si -1.207 -2.220 42.437", "Ti -6.129 -9.712 44.083", "Ti -0.489 -0.851 44.480", "Ti -3.399 -2.672 43.774", "Ti -9.024 -11.529 43.401", "Si -3.029 -0.530 45.101", "Si -3.569 -10.170 43.543", "Si -2.627 -0.305 42.766", "Si -5.946 -2.209 44.328", "Ti -7.948 -8.043 46.763", "Ti -6.158 -10.738 47.150", "Ti -5.216 -1.004 46.460", "Ti -10.848 -9.870 46.065", "Si -8.703 -10.412 47.772", "Si -5.394 -8.511 46.228", "Si -8.310 -10.184 45.439", "Si -7.762 -0.543 47.011", "Ti -9.760 -6.379 49.422", "Ti -7.983 -9.082 49.804", "Ti -10.882 -10.882 49.160", "Ti -4.953 -8.207 48.763", "Si -10.494 -8.737 50.497", "Si -7.205 -6.851 48.911", "Si -10.134 -8.525 48.124", "Si -5.734 -10.431 49.683", "Ti -3.860 -4.710 52.133", "Ti -9.781 -7.388 52.528", "Ti -4.986 -9.209 51.829", "Ti -6.764 -6.531 51.433", "Si -4.616 -7.071 53.156", "Si -9.012 -5.170 51.591", "Si -4.222 -6.841 50.812", "Si -7.533 -8.748 52.371", "Si -6.050 -5.181 53.485"], "doped": ["Si -3.858 -9.931 7.828", "Si -5.783 -1.884 9.114", "Si -9.633 -11.513 10.474", "Si -3.858 -3.852 11.835", "Si -3.858 -1.927 13.196", "Si -1.933 -5.775 14.558", "Si -1.933 -3.850 15.919", "Si -7.707 -7.701 17.283", "Si -3.858 -6.081 7.828", "Si -9.633 -9.583 9.114", "Si -9.632 -7.663 10.474", "Si -3.858 -0.002 11.835", "Si -7.707 -9.626 13.196", "Si -1.933 -1.925 14.558", "Si -5.782 -11.549 15.918", "Si -7.707 -3.851 17.282", "Si -7.708 -9.932 7.829", "Si -1.934 -1.884 9.114", "Si -5.783 -11.512 10.474", "Si -7.708 -3.852 11.835", "Si -7.707 -1.927 13.196", "Si -5.782 -5.775 14.558", "Si -5.782 -3.850 15.919", "Si -3.857 -7.701 17.283", "Si -7.708 -6.081 7.828", "Si -5.783 -9.583 9.114", "Si -5.783 -7.663 10.474", "Si -0.008 -0.002 11.835", "Si -3.858 -9.626 13.196", "Si -5.782 -1.925 14.557", "Si -9.632 -11.549 15.918", "Si -3.857 -3.851 17.282", "Si -7.708 -2.232 7.829", "Si -5.783 -5.734 9.114", "Si -5.783 -3.814 10.474", "Si -3.858 -7.701 11.835", "Si -3.858 -5.777 13.196", "Si -9.632 -9.623 14.558", "Si -9.632 -7.700 15.921", "Si -7.707 -11.550 17.280", "Si -3.858 -2.232 7.829", "Si -1.933 -5.733 9.114", "Si -1.933 -3.813 10.474", "Si -7.708 -7.701 11.835", "Si -7.707 -5.777 13.196", "Si -5.782 -9.623 14.558", "Si -5.782 -7.700 15.920", "Si -3.857 -11.550 17.279", "H -3.858 -11.404 7.625", "H -3.859 -9.365 6.455", "H -3.858 -5.515 6.455", "H -3.858 -7.554 7.625", "H -7.708 -9.365 6.455", "H -7.708 -11.405 7.626", "H -7.708 -7.554 7.625", "H -7.708 -5.514 6.455", "H -7.708 -3.705 7.627", "H -7.708 -1.666 6.456", "H -3.858 -1.666 6.455", "H -3.858 -3.705 7.627", "Si -7.706 -5.776 18.645", "Si -5.782 -9.630 20.005", "Si -5.781 -7.705 21.365", "Si -0.007 -0.006 22.733", "Si -3.855 -9.631 24.093", "Si -5.782 -1.930 25.470", "Si -5.778 -0.004 26.835", "Si -3.849 -3.884 28.174", "Si -7.707 -1.925 18.641", "Si -5.782 -5.776 20.008", "Si -5.782 -3.848 21.366", "Si -3.857 -7.705 22.728", "Si -3.857 -5.772 24.077", "Si -9.629 -9.635 25.457", "Si -9.634 -7.698 26.798", "Si -7.699 -11.550 28.199", "Si -3.857 -5.775 18.645", "Si -9.632 -9.628 20.005", "Si -9.631 -7.703 21.366", "Si -3.858 -0.006 22.731", "Si -7.706 -9.631 24.092", "Si -1.933 -1.926 25.465", "Si -5.778 -11.548 26.830", "Si -7.719 -3.865 28.182", "Si -3.857 -1.925 18.641", "Si -1.932 -5.776 20.007", "Si -1.931 -3.847 21.365", "Si -7.705 -7.707 22.727", "Si -7.705 -5.777 24.078", "Si -5.781 -9.630 25.454", "Si -5.780 -7.690 26.791", "Si -3.855 -11.547 28.202", "Si -7.707 -9.627 18.643", "Si -1.932 -1.925 20.002", "Si -1.932 -0.005 21.370", "Si -7.707 -3.847 22.728", "Si -7.706 -1.928 24.101", "Si -5.780 -5.770 25.437", "Si -5.785 -3.865 26.824", "Si -3.861 -7.701 28.155", "Si -3.857 -9.627 18.643", "Si -5.782 -1.925 20.003", "Si -5.782 -0.004 21.368", "Si -3.856 -3.845 22.726", "Si -3.859 -1.927 24.101", "Si -1.932 -5.779 25.434", "Si -1.932 -3.867 26.806", "Si -7.704 -7.677 28.144", "Si -3.831 -1.964 29.526", "Si -1.947 -5.817 30.936", "Si -1.925 -3.908 32.302", "Si -7.690 -7.710 33.766", "Si -7.543 -5.811 35.201", "Si -4.642 -9.319 37.493", "Si -7.699 -9.578 29.511", "Si -1.929 -1.961 30.927", "Si -5.818 -11.525 32.210", "Si -7.665 -3.960 33.635", "Si -7.707 -1.884 34.674", "Si -5.554 -5.719 36.735", "Si -7.711 -1.943 29.544", "Si -5.794 -5.798 30.901", "Si -5.760 -3.887 32.259", "Si -3.912 -7.658 33.718", "Si -3.763 -5.737 35.145", "Si -9.739 -9.604 36.390", "Si -3.861 -9.597 29.542", "Si -5.760 -1.972 30.864", "Si -9.588 -11.528 32.094", "Si -3.861 -3.882 33.661", "Si -3.875 -1.900 34.931", "Si -1.793 -5.183 36.405", "Si -3.860 -5.809 29.550", "Si -9.613 -9.550 30.872", "Si -9.638 -7.704 32.376", "Si -7.772 -11.550 33.561", "Si -7.761 -9.702 35.061", "Si -1.831 -1.648 36.084", "Si -7.726 -5.787 29.552", "Si -5.798 -9.582 30.896", "Si -5.810 -7.684 32.317", "Si -11.496 -11.509 33.387", "Si -3.898 -9.704 34.895", "Si -5.914 -1.831 36.147", "Si -10.888 -11.514 37.140", "Ti -4.500 -7.224 38.781", "Ti -10.304 -9.971 39.087", "Ti -1.633 -0.259 38.417", "Ti -7.256 -9.161 37.988", "Si -5.174 -9.651 39.764", "Si -9.571 -7.711 37.949", "Si -8.096 -11.314 38.903", "Ti -6.212 -5.625 41.381", "Ti -4.465 -8.284 41.776", "Ti -7.340 -10.130 41.075", "Ti -9.152 -7.411 40.601", "Si -3.674 -6.067 40.875", "Si -6.652 -7.763 40.048", "Si -9.893 -9.619 41.628", "Ti -6.222 -1.593 38.863", "Ti -4.585 -4.195 39.158", "Ti -7.578 -6.041 38.370", "Ti -1.567 -3.280 38.136", "Si -7.099 -3.910 39.741", "S -3.788 -2.048 38.382", "Si -6.704 -3.689 37.388", "Si -2.442 -5.566 38.836", "Ti -4.270 -11.393 41.408", "Ti -6.357 -2.527 41.790", "Ti -1.588 -4.357 41.052", "Ti -3.327 -1.655 40.744", "Si -5.559 -0.262 40.896", "Si -0.775 -1.977 40.122", "Si -4.118 -3.877 41.647", "Si -5.811 -10.710 36.029", "Si -7.007 -7.979 42.403", "Ti -8.043 -3.951 44.085", "Ti -6.276 -6.628 44.463", "Ti -9.178 -8.440 43.777", "Ti -3.258 -5.760 43.391", "Si -8.806 -6.305 45.091", "Si -5.502 -4.405 43.538", "Si -8.431 -6.090 42.731", "Si -4.031 -7.979 44.314", "Ti -2.164 -2.271 46.765", "Ti -8.090 -4.964 47.144", "Ti -3.293 -6.778 46.454", "Ti -5.073 -4.097 46.059", "Si -2.928 -4.641 47.769", "Si -7.315 -2.734 46.227", "Si -2.534 -4.412 45.433", "Si -5.842 -6.316 47.003", "Ti -3.984 -0.604 49.420", "Ti -2.212 -3.310 49.803", "Ti -5.108 -5.106 49.157", "Ti -6.875 -2.434 48.761", "Si -4.720 -2.964 50.496", "Si -1.429 -1.076 48.912", "Si -4.355 -2.752 48.124", "Si -7.660 -4.657 49.681", "Ti -9.635 -10.484 52.133", "Ti -4.007 -1.614 52.528", "Ti -6.910 -3.435 51.829", "Ti -0.989 -0.756 51.433", "Si -6.541 -1.296 53.156", "Si -7.087 -10.945 51.591", "Si -6.146 -1.068 50.813", "Si -1.759 -2.974 52.371", "Si -4.125 -10.956 53.485", "Si -1.205 -2.219 42.440", "Ti -6.129 -9.708 44.076", "Ti -0.482 -0.848 44.479", "Ti -3.402 -2.668 43.772", "Ti -9.024 -11.527 43.400", "Si -3.027 -0.529 45.106", "Si -3.568 -10.166 43.535", "Si -2.619 -0.300 42.776", "Si -5.947 -2.209 44.322", "Ti -7.946 -8.043 46.758", "Ti -6.155 -10.736 47.150", "Ti -5.217 -1.004 46.458", "Ti -10.850 -9.869 46.060", "Si -8.702 -10.412 47.771", "Si -5.393 -8.508 46.224", "Si -8.309 -10.183 45.436", "Si -7.761 -0.542 47.010", "Ti -9.759 -6.379 49.419", "Ti -7.982 -9.083 49.803", "Ti -10.881 -10.882 49.159", "Ti -4.953 -8.207 48.760", "Si -10.494 -8.737 50.496", "Si -7.205 -6.851 48.910", "Si -10.134 -8.526 48.122", "Si -5.733 -10.432 49.683", "Ti -3.860 -4.710 52.133", "Ti -9.781 -7.388 52.528", "Ti -4.986 -9.209 51.829", "Ti -6.764 -6.531 51.433", "Si -4.616 -7.071 53.156", "Si -9.012 -5.170 51.591", "Si -4.223 -6.842 50.812", "Si -7.533 -8.748 52.371", "Si -6.050 -5.181 53.485"]}, "notes_on_the_results": {"warnings": ["On some of the other sites r²SCAN's Fermi level reaches a band edge, which limits their shifts.", "On one or more of the main sites, an atom beside S bonds to one beside its copy in the next cell. A lone dopant may not be able to take that form, so any values at the lower density are the better guide."]}, "run_times": ["r²SCAN relaxation in our DFT code, 44 runs (243 to 244 atoms): 348 to 1,164 s each on 16 vCPUs (AMD EPYC, Intel Xeon).", "search of the dopant's sites with the learned potential PET-MAD (243 atoms): 1,362 s on 16 vCPUs (AMD EPYC).", "r²SCAN single point in our DFT code, 15 runs (2 to 243 atoms): 3 to 521 s each on 16 vCPUs (AMD EPYC).", "r²SCAN single point in our DFT code, 15 runs (243 to 486 atoms): 267 to 800 s each on 32 vCPUs (AMD EPYC).", "HSE06 single point in our DFT code, 5 runs (243 atoms): 233 to 455 s each on 60 vCPUs (AMD EPYC, Intel Xeon).", "HSE06 single point in our DFT code, 5 runs (243 atoms): 135 to 189 s each on 32 vCPUs (AMD EPYC).", "r²SCAN relaxation in our DFT code, 4 runs (486 atoms): 587 to 1,441 s each on 32 vCPUs (AMD EPYC).", "r²SCAN band edges of a bulk crystal in our DFT code, 2 runs (2 atoms): 5 s each on 16 vCPUs (AMD EPYC).", "HSE06 band edges of a bulk crystal in our DFT code (2 atoms): 7 s on 16 vCPUs (AMD EPYC)."]}